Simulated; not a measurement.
{"formula": "MnAs", "space_group": "P6_3/mmc", "property": "phonon-limited electrical resistivity", "method": {"name": "An attempt at harmonic phonons and their coupling to each spin's electrons by linear response in PBEsol, without spin–orbit coupling, and then at the Boltzmann equation with the spins held as they came out, whose result our own script scales to the converged plasma energies", "program": "dft"}, "notes": ["Magnons and disorder of the spins are left out. They add to the resistivity and mix the two spins' currents, the more so the nearer the ordering temperature is, which isn't calculated here.", "These numbers are for spins that are held in order, which can itself make directions differ. If the real crystal orders only below 300 K, or not at all, then at 300 K its current isn't polarised, and any disordered moments may scatter more than the phonons do.", "It's in PBEsol since we don't run r²SCAN's linear response on magnets.", "The remaining notes are on the crystal's structure and ground state.", "r²SCAN can give a metal moments that are too large, or that the real one lacks, and can choose the wrong order.", "r²SCAN's large moments on Mn made several metals' volumes over 5% too large in our tests."], "caution": "Some of these results are doubtful; see the notes after them.", "structure": {"cell": {"a": 3.747, "c": 5.705}, "sites": [["Mn", "2a", 0, 0, 0], ["As", "2c", "1/3", "2/3", 0.25]], "relaxed_in": "r²SCAN", "starting_structure": "a calculated one from the Materials Project"}, "values": {"resistivity_300K_microohm_cm": null}, "measured": ["The measured Curie temperature is 318.5 K, on heating through a first-order transition, by magnetometry, on a single crystal (Zhigadlo, arXiv:1711.02548, 2017)."], "ground_state": {"method": "r²SCAN", "program": "dft", "energy_above_hull_meV_per_atom": 0, "magnetic_order": "ferromagnetic"}, "notes_on_the_results": {"notes": ["No value is given. PBEsol loses or turns 56% of its moments, so the response would be of another state than the ground state's. Either state may be the real one.", "The run's numbers follow all the same. They may be far off.", "The DFT code relaxed the crystal again in PBEsol, starting from the ground state's magnetic order, where its volume is 22.1% smaller, its cell's proportions change by 5%, its atoms move by up to 0.38 Å and its space group becomes Pnma. The moments within its atoms' spheres are 56% below the ground state's, and its net moment is 1.59 μB per formula unit, against the ground state's 3.65. Linear response gave its harmonic phonons and their coupling to each spin's electrons, on a mesh that stands for a supercell 12 Å wide.", "With the spins held as they came out, the Boltzmann equation gives a perfect crystal 54.8 μΩ cm from phonons at 300 K, as the inverse of its mean conductivity. It is 89.0 along a, 37.5 along b and 59.5 along c. The mean free path, weighted by the current, is 5.88 nm.", "Carriers, in PBEsol: those of the majority spin have a plasma energy of 2.21 eV and 0.14 states per eV per atom, with λ = 0.28 and λ_tr = 0.32. Those of the minority have a plasma energy of 1.55 eV and 0.33 states per eV per atom, with λ = 0.41 and λ_tr = 0.46. λ_tr counts each collision by how much it turns the current.", "By Ziman's formula, each spin's conductivity goes as its plasma energy squared over λ_tr. If only phonons scatter, and no collision flips a spin, the current's spin polarisation is then +48% in the mean over directions, and runs from +34% to +62% with the direction.", "By Drude's formula, the resistivity is scaled from the plasma energies on the Fermi surface's mesh to the converged ones. On half as many points along each axis of that mesh, it differs by up to 1%. For a spin that carries much of the current, the density of states on the mesh for the Fermi surface is 6% above the converged one, so λ is probably about as much too high. The phonons' own mesh wasn't refined. At q = (0, 0, 0.5), q = (0, 0.5, 0), q = (0.5, 0, 0), q = (0.5, 0, 0.5), q = (0.5, 0.5, 0) and q = (0.5, 0.5, 0.5) in the reciprocal axes of the cell that it relaxes to, in another space group, where a distortion would double the primitive cell, the phonons are merely interpolated, so an instability there could be missed.", "The remaining notes are on the crystal's structure and ground state.", "The crystal's relaxation began in space group Pnma with 8 atoms in the primitive cell, and ended within 0.03 Å of the higher symmetry of space group P6_3/mmc."], "on_the_method": {"known_error": "It leaves out magnons and disorder of the spins, and in our tests it gave 0.24 to 0.79 times the measured resistivities of seven magnets that are ordered at 300 K, and Fe's current a polarisation of 21%, against 77% measured in a film (arXiv:2412.20531). Those runs had passed the checks that this one failed."}}, "run_times": {"this_property": ["PBEsol single point (8 atoms, 72 k-points, spin-polarised): 6 s on 4 vCPUs (AMD EPYC).", "PBEsol relaxation, 3 runs (8 atoms, spin-polarised): from 13 s (280 k-points, 8 steps) to 34 s (756 k-points, 15 steps) on 16 vCPUs (AMD EPYC), summing to 60 s.", "PBEsol DFPT electron–phonon coupling with its ground state and Boltzmann resistivity (8 atoms, 486 k-points, 18-point q-mesh, 9,216-point fine k- and q-mesh, spin-polarised): 52 min on 60 vCPUs (Intel Xeon).", "Together these used 52 vCPU-hours."]}}